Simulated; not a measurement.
{"formula": "Na", "space_group": "Im-3m", "property": "optical response and colour of a metal", "method": {"name": "r²SCAN", "program": "dft", "known_error": "In our tests on 21 metals, its reflectance near 633 nm missed the measured one by 4 percentage points in the median, but by 19 to 28 in copper, TiN and AuAl₂, and in an earlier test by 38 in VN."}, "notes": ["The spectrum is that of independent particles, without local fields or spin–orbit coupling. The free electrons' damping isn't calculated, but taken as 0.1 eV. The transitions between bands are smeared by 0.1 eV, and their lifetimes, which would smooth peaks and dips, are left out.", "A reflectance is a flat surface's at normal incidence, and the colour is that of its mirror reflection in daylight. They and ε are means over polarisations. The film is free-standing and has that mean ε, and the sunlight is AM1.5G. The sphere is far smaller than the wavelength, and a value for a range is a mean over photon energy.", "The lowest plasmon is taken as the first energy at which ε₁ rises through zero with an ε₂ under 2, or under 5 if that zero is sharp. The strongest peak of energy loss can lie far higher."], "structure": {"cell": {"a": 4.224}, "sites": [["Na", "2a", 0, 0, 0]], "relaxed_in": "r²SCAN", "starting_structure": "a calculated one from the Materials Project"}, "values": {"unscreened_plasma_energy_of_free_electrons_eV": 6.12, "lowest_plasmon_eV": 5.98, "interband_onset_eV": null, "reflectance_percent": {"450 nm": 94, "550 nm": 96, "633 nm": 96, "650 nm": 97}, "permittivity_at_633_nm": {"ε1": -8.6, "ε2": 0.5}, "interband_ε2": {"0.5 eV": 0.0, "0.75 eV": 0.0, "1 eV": 0.0, "1.25 eV": 0.0, "1.5 eV": 0.0, "2 eV": 0.0, "3 eV": 0.12, "5 eV": 0.04}, "plasmonic_quality_−ε1/ε2_at_633_nm": 17, "colour_CIELAB": {"L*": 98, "a*": 0, "b*": 1, "C*": 1}, "sunlight_absorbed_by_an_opaque_piece_percent": 4, "daylight_through_a_10_nm_film_percent": 82, "absorption_of_a_small_sphere_in_water_um2_per_um3": {"400 to 700 nm": 190, "700 to 1350 nm": 1.0}, "mean_interband_ε2_from_800_to_2500_nm": 0.0}, "measured": ["The measured plasma energy is 5.7 eV, by fitting optical data (quoted by Prandini et al., arXiv:1906.06942, 2019).", "Measured: plasma energy 5.71 eV (bcc, optical)."], "ground_state": {"method": "r²SCAN", "program": "dft", "energy_above_hull_meV_per_atom": 0, "magnetic_order": "none"}, "notes_on_the_results": {"notes": ["With the transitions between bands, the lowest plasmon lies at 5.98 eV, where the mean ε₁ rises through zero and ε₂, with the free electrons' part, is 0.05.", "Up to 8 eV, the mean ε₂ of the transitions between bands has a local peak of 0.12 at 3.0 eV. It stays under 1 up to 18 eV, the highest energy that is looked at. A clear window, in which it stays under 1 just above the plasmon, is looked for only where the plasmon lies under 5 eV.", "Between 0.5 and 5 eV, a small sphere of it in water absorbs with its most prominent peak at 2.83 eV, where its cross-section for each volume is 1064 μm² per μm³ and ε is −3.5 + 0.29i. The sphere's plasmon needs ε₁ near −3.5 and a small ε₂.", "The remaining notes are on the crystal's structure and ground state.", "The crystal's relaxation began in space group I-43d with 8 atoms in the primitive cell, and ended within 0.03 Å of the higher symmetry of space group Im-3m."]}, "run_times": {"this_property": ["r²SCAN single point with independent-particle optics (1 atom, 12×12×12 k-mesh, 16 bands, k·p interpolation between the k-points): 9 s on 4 vCPUs (Intel Xeon)."]}}